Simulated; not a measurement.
{"formula": "Cu4Au4Ge", "space_group": "I4/mmm", "property": "optical response and colour of a metal", "method": {"name": "r²SCAN", "program": "dft", "known_error": "In our tests on 21 metals, its reflectance near 633 nm missed the measured one by 4 percentage points in the median, but by 19 to 28 in copper, TiN and AuAl₂, and in an earlier test by 38 in VN."}, "notes": ["The spectrum is that of independent particles, without local fields or spin–orbit coupling. The free electrons' damping isn't calculated, but taken as 0.1 eV. The transitions between bands are smeared by 0.1 eV, and their lifetimes, which would smooth peaks and dips, are left out.", "A reflectance is a flat surface's at normal incidence, and the colour is that of its mirror reflection in daylight. They and ε are means over polarisations. The film is free-standing and has that mean ε, and the sunlight is AM1.5G. The sphere is far smaller than the wavelength, and a value for a range is a mean over photon energy.", "r²SCAN puts the filled d bands of Cu and Au too high, so any transitions from them begin too low, in a true metal by some tenths of an eV.", "The lowest plasmon is taken as the first energy at which ε₁ rises through zero with an ε₂ under 2, or under 5 if that zero is sharp."], "structure": {"cell": {"a": 8.514, "c": 3.72}, "sites": [["Cu", "8i", 0.3519, 0, 0], ["Au", "8h", 0.3326, 0.3326, 0], ["Ge", "2a", 0, 0, 0]], "relaxed_in": "r²SCAN", "starting_structure": "a calculated one from the Alexandria database"}, "values": {"unscreened_plasma_energy_of_free_electrons_eV": 6.77, "least_unscreened_plasma_energy_over_polarisations_eV": 6.18, "polarisation_of_plasmon_and_onset": "along c", "lowest_plasmon_eV": null, "interband_onset_eV": null, "reflectance_percent": {"450 nm": 60, "550 nm": 68, "633 nm": 76, "650 nm": 77}, "permittivity_at_633_nm": {"ε1": -15, "ε2": 11}, "interband_ε2": {"0.5 eV": 138, "0.75 eV": 71, "1 eV": 36, "1.25 eV": 21, "1.5 eV": 17, "2 eV": 10, "3 eV": 7.8, "5 eV": 5.1}, "plasmonic_quality_−ε1/ε2_at_633_nm": 1.3, "colour_CIELAB": {"L*": 86, "a*": 2, "b*": 7, "C*": 7}, "sunlight_absorbed_by_an_opaque_piece_percent": 23, "daylight_through_a_10_nm_film_percent": 32, "width_of_hyperbolic_range_eV": 0.0, "absorption_of_a_small_sphere_in_water_um2_per_um3": {"400 to 700 nm": 22, "700 to 1350 nm": 2.3}, "mean_interband_ε2_from_800_to_2500_nm": 51}, "ground_state": {"method": "r²SCAN", "program": "dft", "energy_above_hull_meV_per_atom": 110, "magnetic_order": "none"}, "notes_on_the_results": {"notes": ["The free electrons' plasma energy is 6.77 eV (6.2 across c and 7.8 along c). The plasmon is given for light polarised along c, where the crystal conducts best. That polarisation's ε₁ first rises through zero at 9.26 eV, but with an ε₂ of 2.5 that is too damped to count as a plasmon. With such a loss a zero counts only if its width is under a fifth of its energy, and this one's width is 5.71 eV. That polarisation has no plasmon up to 22 eV.", "For light polarised along c, the ε₂ of the transitions between bands is already over 1 at 0.3 eV, the lowest energy that is looked at, so no onset is given.", "At 633 nm, depending on the polarisation, it reflects 76% across c and 74% along c, a contrast of 2 points.", "The absorption of a small sphere of it in water has no strong, clear peak between 0.5 and 5 eV, but rises to 89 μm² per μm³ by 5 eV. The sphere's plasmon needs ε₁ near −3.5 and a small ε₂."]}, "run_times": {"this_property": ["r²SCAN single point with independent-particle optics (9 atoms, 648 k-points, 128 bands, k·p interpolation between the k-points): 87 s on 4 vCPUs (AMD EPYC)."]}}